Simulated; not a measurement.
{"material": "amorphous Hf₆₉Ta₃₁ oxide", "nominal_atomic_percent": {"Hf": 21.87, "O": 68.3, "Ta": 9.83}, "how_its_cells_were_made": "The learned potential PET-MAD-S 1.6 cooled 6 melts of about 101 atoms (starting temperature 4400 to 4500 K) at 97 to 99 K/ps, with its pressure corrected to DFT's, to 45% of their starting temperature, and then to 300 K in a few ps. VASP, in r²SCAN+rVV10 without spin, then relaxed each glass's atoms and volume at 0 K. Springs kept the hot anions from pairing. So fast a quench leaves more disorder than a real glass has, and the composition may really crystallise or unmix.", "cell": "Number 2 of 6. One cell's values scatter about the glass's.", "atoms_in_the_cell": {"Hf": 22, "O": 69, "Ta": 10}, "structure": {"method": "A learned potential's quench, last relaxed in r²SCAN+rVV10 by our DFT code.", "cubic_cell_side_angstrom": 10.793, "positions_angstrom": {"Hf": [[8.89, 10.5, 2.49], [0.77, 9.74, 4.65], [4.34, 9.57, 5.84], [1.63, 3.38, 5.73], [0.94, 10.72, 10.38], [4.14, 10.51, 1.85], [4.77, 7.37, 9.02], [5.71, 1.3, 8.06], [6.53, 4.98, 7.16], [5.76, 2.27, 0.72], [0.78, 3.21, 10.53], [4.3, 7.19, 1.98], [2.53, 1.07, 7.7], [7.1, 8.26, 0.85], [1.72, 8.51, 7.4], [9.6, 7.58, 6.69], [1.17, 6.61, 9.9], [2.08, 6.57, 4.62], [6.81, 5.3, 10.47], [8.92, 3.18, 1.84], [9.88, 6.81, 2.71], [9.4, 4.51, 4.78]], "O": [[6.11, 0.9, 6.14], [6.64, 6.57, 8.53], [7.4, 0.46, 3.69], [0.85, 8.58, 10.26], [1.55, 1.68, 0.96], [2.73, 7.18, 0.6], [5.18, 0.43, 0.32], [5.34, 6.66, 0.17], [7.67, 4.34, 8.9], [0.65, 7.84, 5.68], [0.03, 9.94, 1.38], [3.23, 1.95, 5.87], [0.37, 7.08, 8.07], [9.01, 5.05, 2.73], [1.14, 1.68, 9.28], [1.78, 10.19, 8.58], [3.07, 8.74, 2.66], [2.27, 10.19, 6.08], [9.61, 2.28, 10.76], [4.39, 1.87, 2.21], [6.28, 6.79, 2.73], [8.86, 6.78, 4.69], [5.3, 8.48, 7.4], [5.7, 8.72, 4.62], [6.25, 6.02, 5.47], [5.72, 2.85, 4.46], [7.18, 3.89, 1.04], [9.77, 10.07, 4.19], [8.83, 1.0, 6.01], [3.16, 7.91, 5.89], [0.71, 1.47, 6.61], [9.97, 1.44, 2.51], [5.42, 8.98, 1.73], [5.01, 3.89, 10.45], [9.88, 0.03, 9.32], [0.28, 5.73, 4.07], [6.82, 1.94, 9.71], [8.33, 3.01, 3.8], [7.91, 3.61, 6.2], [0.28, 6.81, 1.08], [8.85, 8.18, 8.54], [2.3, 4.59, 10.05], [8.74, 5.75, 7.03], [8.08, 6.59, 0.41], [8.39, 8.4, 2.57], [8.17, 10.0, 0.44], [2.36, 3.31, 7.71], [10.52, 4.73, 9.47], [0.09, 3.09, 4.31], [2.44, 5.11, 5.79], [2.59, 10.05, 0.63], [4.27, 10.75, 7.56], [3.4, 6.07, 3.26], [2.53, 3.04, 3.72], [7.46, 10.74, 8.4], [2.78, 7.44, 8.76], [10.63, 4.15, 6.54], [3.95, 1.9, 9.07], [6.22, 8.74, 9.8], [0.2, 3.69, 1.62], [9.25, 2.28, 8.26], [0.73, 8.16, 3.24], [4.28, 0.08, 4.06], [10.48, 9.66, 6.84], [7.74, 8.44, 6.24], [7.67, 1.44, 1.29], [4.5, 5.48, 8.14], [5.42, 3.28, 7.58], [1.54, 0.47, 3.51]], "Ta": [[10.02, 0.67, 7.38], [6.93, 7.37, 4.4], [0.97, 2.12, 2.78], [4.13, 1.98, 4.18], [9.4, 4.17, 8.03], [7.21, 8.83, 8.1], [1.47, 8.52, 1.43], [3.77, 3.87, 8.87], [8.34, 0.9, 10.21], [7.38, 1.77, 4.99]]}}, "density": {"method": "The volume that VASP's r²SCAN+rVV10 gave after the learned potential's quench.", "known_error": "It was 4% from the measured density (root mean square) in 45 oxide glasses and dense films.", "g_per_cm3": 9.03}, "thermal_conductivity": {"method": "Calculated by the harmonic theory of Allen and Feldman, in r²SCAN+rVV10 without spin, by our plane-wave PAW DFT code. That relaxed the cell's atoms again at its volume, to 0.003 eV/Å, and found its force constants by perturbation theory, at 500 eV and Γ. They were interpolated to 4×4×4 wavevectors, with the long-ranged forces of the Born charges. A mode's diffusivity sums its couplings to the others by the heat flux, and we gave that sum's delta function a Gaussian's standard deviation of 1.1 meV, which is four spacings of the lower half of the modes. The modes have Bose–Einstein statistics, and the structure is frozen at every temperature. Anharmonicity, the long free paths of sound waves, any electrons' heat and a film's interfaces are left out.", "known_error": "It usually reads low, and it failed its check on films. For about 55 bulk oxide glasses at room temperature, it gave a median 0.8 of the measured value, and 0.65 to 1.1 for eight in ten. About a quarter of those were measured as diffusivities, which we multiplied by our own heat capacities. For 19 oxide and nitride films the median was 0.8 too, but that range was 0.5 to 1.6, and it predicted the changes between one laboratory's films no better than assuming none. In–Zn and In–Ga–Zn oxides read 0.45 to 0.75, and no oxide of Hf or Zr could be checked. Other temperatures are nearly unchecked, and the cold values can be much lower still, as Si₃N₄'s was at 100 K.", "at_300_k_w_per_m_k": 0.769, "along_x_y_and_z_at_300_k_w_per_m_k": [0.784, 0.733, 0.789], "by_temperature_w_per_m_k": {"100 K": 0.372, "150 K": 0.513, "200 K": 0.624, "250 K": 0.707, "300 K": 0.769, "400 K": 0.848, "500 K": 0.892, "600 K": 0.919}}, "dielectric_response": {"method": "Perturbation theory in r²SCAN+rVV10 by our DFT code, on a shifted 2×2×2 mesh, with the ions' part from the harmonic modes at Γ. One soft mode can dominate that part in a cell.", "known_error": "These weren't themselves checked against measurements. In 356 oxide cells both constants were a median 2% above those of a method in VASP, whose static constant erred by about 25% against measured oxides. That one was 1.6 to 1.8 times too high for five of nine films with much La or Zr, and only 0.4 to 0.6 of the four highest measured constants, those of Nb₂O₅, SrTa₂O₆, LaLuO₃ and a bismuth borate.", "electronic_dielectric_constant": 4.44, "static_dielectric_constant": 20.6, "mean_born_charges_e": {"Hf": 5.11, "O": -2.48, "Ta": 5.87}}, "run_times": ["r²SCAN+rVV10 relaxation, perturbation theory with a field and Allen–Feldman sums in our DFT code (101 atoms): 794 s on 16 vCPUs (AMD EPYC)."]}